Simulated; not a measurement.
{"formula": "Sr2ZnMoO6", "space_group": "I4/m", "property": "point defect", "of": {"defect": "Li on Sr's site"}, "method": {"name": "r²SCAN supercell at one k-point, searched from several starting structures in PBEsol, corrected for its size, and set against HSE06's band edges", "program": "VASP 6.6.1, with our DFT code for the band edges and the permittivity, and pydefect 0.10.1 for the correction", "known_error": "Twenty-four acceptors' levels were 0.26 eV from measured ones on average, and mostly too deep; formation energies were 0.5 eV off for Schottky and Frenkel pairs, nearly all in halides, and a like calculation of neutral oxygen vacancies was 0.8 eV off."}, "notes": ["Charges from +3 to −1 were calculated, in a supercell of 60 atoms whose images lie 9.7 Å apart. There, at one mean-value k-point, away from Γ, VASP relaxed 16 defect structures with PBEsol, and then, with r²SCAN, the best at each charge that the defect held. A relaxation stops, often at its first step in the second functional, once it is predicted to gain under 4 meV more in the first or 8 meV in the second, and that gain is counted. One that runs out of steps may have up to 50 meV left. The size correction (after Kumagai and Oba) uses a static permittivity of 30 to 37 by axis.", "This Li has no valence electron left to give once the defect's charge is −1, so at +1 the further holes are on the host's atoms. Only the nearest neighbours are listed, so longer bonds may be left out. In such a compound of Mo, HSE06's gap may be too wide as well as too narrow, and the levels' depths err with it. The edges' error also passes into the formation energies of charged states, and of those with a shallow or localised carrier.", "The remaining notes are on the crystal's structure and ground state.", "The gap in r²SCAN is typically 20 to 30% too narrow, by our tests."], "caution": "Some of these results are doubtful; see the notes after them.", "values": {"host_band_gap_eV": 3.64, "stable_charges": [1, -1], "further_charges_may_be_stable": true, "transition_levels": [{"charges": "+1/-1", "above_valence_band_eV": 0.96, "below_conduction_band_eV": 2.68}], "formation_energy_with_fermi_level_at_valence_band_top_eV": {"+1": 1.7, "-1": 3.62}, "formation_energy_with_fermi_level_in_mid_gap_eV": 1.8, "growth_for_these_energies": {"favours_the_defect": "most", "chemical_potentials_from_elements_at_0_K_eV": {"Li": -2.52, "Sr": -4.95}, "in_equilibrium_with": ["O₂ gas at 1000 K and 1 bar", "solid Sr₃MoO₆ (structure by analogy)", "solid SrMoO₄ from the Materials Project", "solid Li₄MoO₅"]}}, "structure": {"cell": {"a": 5.562, "c": 8.019}, "sites": [["Sr", "4d", 0, 0.5, 0.25], ["Zn", "2a", 0, 0, 0], ["Mo", "2b", 0, 0, 0.5], ["O", "4e", 0, 0, 0.2607], ["O", "8h", 0.2189, 0.302, 0]], "relaxed_in": "r²SCAN", "starting_structure": "a measured one from the Crystallography Open Database"}, "ground_state": {"method": "r²SCAN", "program": "our DFT code", "energy_above_hull_meV_per_atom": 3, "magnetic_order": "none"}, "notes_on_the_results": {"notes": ["Aligned by the mean electrostatic potential, HSE06's valence-band top lies 0.89 eV below r²SCAN's, and its conduction-band bottom 0.24 eV above r²SCAN's, whose gap is 2.52 eV with the supercell's settings. Unless it is said below, a deep level stays put while those edges move, so its depth changes by that edge's shift.", "The level (+1/−1) takes more than one electron at once (negative U), and there the charge 0 lies 0.32 eV higher with its hole self-trapped (and its self-interaction taken out).", "At a charge of −1, it has 6 O at 1.98 to 3.09 Å, where Sr had 12 O at 2.59 to 3.05 Å (of which 6 O are now 2.98 to 3.74 Å away), and lies 0.9 Å off the site. At a charge of +1, it has 7 O at 1.99 to 3.03 Å, where Sr had 12 O at 2.59 to 3.05 Å (of which 5 O are now 3.21 to 3.69 Å away), and lies 0.8 Å off the site, and one O atom has moved 1.6 Å off its site, and two O have formed a bond of 1.51 Å.", "These energies put the crystal 3 meV per atom above its competing phases of other formulas, which is within the functional's error, so it is taken as level with them, which narrows the chemical potentials' range or fixes them.", "The following capture's numbers are only for information, and aren't settled, since one of its two states is never stable. At a charge of 0 the defect can capture an electron from the conduction-band bottom, which frees 3.00 eV. The atoms then move, by 3.2 amu^½ Å in mass-weighted distance, and give 1.24 eV to phonons, so the emission peaks at 1.76 eV. Of that relaxation, 0.40 eV is the correction for the cell's size, mostly for the ions' polarisation beyond it. The motion and its forces are only those within the cell. By the forces that set off that motion, the phonons' mean energy is 49 meV, and so the Huang–Rhys factor is 25. That makes the band 0.58 eV wide at half its height in the cold, and 0.68 eV at 300 K. The two states' parabolas cross 0.62 eV up, which is the classical barrier to capture without light. Any error in HSE06's gap passes into these energies. This capture is at the level (0/−1), 0.65 eV above the valence-band top and 3.00 eV below the conduction-band bottom. That isn't among the levels above, since the state at a charge of 0 misses being stable by 0.32 eV where it comes nearest. In that state the hole traps itself. 57% of its orbital is on one O, with 20% on another O nearby. The first O's bond to Mo, of 1.96 Å, lengthens by 0.15 Å, its bond to Zn, of 2.06 Å, hardly changes, and its 4 bonds to Sr, of 2.56 to 3.03 Å, change by between −0.12 and +0.18 Å. Farther out, one O at 2.68 Å moves most, by 0.26 Å inwards.", "These further numbers aren't settled. A state at a charge of +2 isn't counted, since this method can't put a further, loosely held hole on the same footing as the trapped first one. If it is counted, then by r²SCAN's own states, at +3, +2, +1 and −1, without the trapped one, (+2/−1) lies 1.01 eV above the valence-band top.", "With the Fermi level at the valence-band top, the formation energy is 2.98 eV at a charge of 0. By these runs that charge is never stable.", "O₂ is taken as no richer than at 1000 K and 1 bar, and all else is at 0 K. With the Fermi level less than 0.02 eV below the conduction-band bottom its energy is below zero, so it would form until it had pushed the Fermi level back."]}, "run_times": {"this_property": ["Our DFT code, r²SCAN single point (10 atoms, 4×4×4 k-mesh): 12 s on 4 vCPUs (AMD EPYC 7R43).", "Our DFT code, HSE06 single point with band energies (10 atoms, 4×4×4 k-mesh, bands at 4 k-points): 35 s on 16 vCPUs (AMD EPYC).", "Our DFT code, r²SCAN single point with band energies (10 atoms, 6×6×6 k-mesh, bands at 4 k-points): 8 s on 4 vCPUs (AMD EPYC).", "Our DFT code, r²SCAN DFPT Γ-point phonons, permittivity and Born charges with their ground state (10 atoms, 5×5×5 k-mesh, further k-points of its own for the field's response): 21 s on 16 vCPUs (AMD EPYC).", "pydefect, finite-size charge corrections, 28 runs: 2 to 4 s each on 4 vCPUs (AMD EPYC), summing to 84 s.", "Its runs, timed or not, include those on the perfect crystal, and any on an element, but not those behind its hull of competing phases."]}}